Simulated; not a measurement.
{"formula": "NbSbO4", "space_group": "Pna2_1", "property": "the electronic and static permittivities, Born charges and optical vibrations at Γ", "method": {"name": "the dielectric response, starting from the crystal as relaxed in revPBE+D3", "program": "our DFT code", "run_in": "revPBE+D3", "as_run": ["Our DFT code calculated the response to a field and the vibrations at Γ by perturbation theory in revPBE+D3, for the relaxed crystal."], "by_quantity": ["birefringence: revPBE+D3, of the electrons alone, at long wavelengths; in size", "refractive index: revPBE+D3, of the electrons alone, at long wavelengths"], "in_general": "Perturbation theory gives the electronic permittivity and, except in most magnets, the Born charges. Where it can't take the ground state's functional, another stands in. Harmonic vibrations give the ions' part. Against measurements, r²SCAN's electronic permittivity was typically 5% off (HSE06's 2%), at worst 31% high or 66% low, and the top frequency 3%. Across 120 crystals, r²SCAN's static permittivity was typically 4% off below 20, and 21% above. Our DFT code gives the electrons' response and force constants. A repeat uses VASP. Our own scripts take slopes where runs give only forces or Berry phases, impose symmetry and sum rules, find the modes, and apply Gonze and Lee's formulas."}, "notes": ["Our DFT code calculated the response to a field and the vibrations at Γ by perturbation theory in revPBE+D3, for the relaxed crystal."], "structure": {"cell": {"a": 5.574, "b": 4.911, "c": 11.847}, "sites": [["Nb", "4a", 0.1017, 0.0136, 0], ["Sb", "4a", 0.0407, 0.4609, 0.2528], ["O", "4a", 0.0731, 0.6951, 0.4341], ["O", "4a", 0.1483, 0.2102, 0.5402], ["O", "4a", 0.1426, 0.8365, 0.8365], ["O", "4a", 0.1792, 0.1648, 0.1462]], "relaxed_in": "revPBE+D3", "starting_structure": "a measured one from the Crystallography Open Database"}, "values": {"electronic_permittivity": 6.24, "static_permittivity": 63.4, "refractive_index": 2.497, "birefringence": 0.08, "lowest_optical_vibration_at_Γ_in_cm⁻¹": 52, "highest_vibration_at_Γ_without_the_longitudinal_shift_in_cm⁻¹": 875, "highest_vibration_at_Γ_with_the_longitudinal_shift_in_cm⁻¹": 884}, "notes_on_the_results": {"notes": ["Electronic permittivity ε∞, with the ions held: 6.16 along a, 6.07 along b and 6.47 along c, with a mean of 6.24. Well below the gap and above the vibrations, the mean gives a refractive index of 2.497, and the birefringence is 0.080.", "Born charges in e, as means over directions: Nb +7.47 (principal values +6.68, +7.53 and +8.19), Sb +4.42 (principal values +3.38, +4.21 and +5.69), O1 −3.16 (principal values −5.66, −2.71 and −1.12), O2 −3.00 (principal values −6.18, −1.52 and −1.29), O3 −2.66 (principal values −3.84, −3.10 and −1.05), O4 −3.07 (principal values −5.52, −2.65 and −1.04). For a shift and a field along c they are +7.14, +5.18, −3.00, −1.53, −3.23 and −4.56.", "Static permittivity, with the ions free and the cell held: 28.8 along a, 42.1 along b and 119 along c, with a mean of 63.4. Of the 57.2 that the ions add to the mean, 17.0 comes from the vibration at 97 cm⁻¹ (kinetic energy 54% O, 36% Sb and 10% Nb) and 13.2 from that at 52 cm⁻¹ (63% Sb, 18% Nb and 18% O). The polar vibrations' mean frequency, weighted by what each adds and taken over inverse squares, is 85 cm⁻¹.", "Optical vibrations at Γ, without the longitudinal shift, run from 52 to 875 cm⁻¹, and number 69. The lowest one's kinetic energy is 63% Sb, 18% Nb and 18% O, and the highest one's 98% O. With the field that a long polar wave brings, the highest frequency in any direction is 884 cm⁻¹."]}, "run_times": {"this_calculation": ["Our DFT code, revPBE+D3 DFPT Γ-point phonons, permittivity and Born charges with their ground state (24 atoms, 48 k-points, further k-points of its own for the field's response): 96 s on 16 vCPUs (AMD EPYC).", "Our DFT code, revPBE+D3 DFPT Γ-point phonons with their ground state (24 atoms, 192 k-points): 3.2 min on 16 vCPUs (Intel Xeon).", "Together these used 77 vCPU-minutes."]}}